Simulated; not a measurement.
{"formula": "Ba3InN", "space_group": "P-1", "property": "electric field gradients and quadrupole couplings", "method": {"name": "r²SCAN+rVV10", "program": "dft", "known_error": "In our tests on 74 crystals, none a known magnet or with a U, 83 quadrupole couplings lay typically 10% from the measured ones, but small ones can be far off, and in four salts with nearly degenerate d orbitals Fe's Mössbauer splittings were mostly 1.6 to 3 times too large."}, "notes": ["The gradients are for atoms at rest. Vzz is the tensor's principal value of largest size. A coupling is the size of eQVzz/h, for the isotope's tabulated quadrupole moment Q (Stone, IAEA, INDC(NDS)-0833, 2021). A site's number counts its element's sites in the structure's order.", "Spin–orbit coupling is left out, which can move the gradients at and beside In. In our tests it moved some heavy elements' by next to nothing, and Bi's in Bi₂Se₃ by over half.", "The gradients are those of the magnetic state, whose order, uneven filling of the orbitals or slight distortion can give a site a gradient or an asymmetry that the structure's symmetry forbids. Where it makes a site's atoms differ, the largest is given. An NQR line leaves out the hyperfine field of that order, which would split it."], "caution": "Some of these results are doubtful; see the notes after them.", "values": {"sites": {"Ba1": {"Vzz_1e21_V_per_m2": 13.9, "asymmetry": 0.91, "isotope": "137Ba", "quadrupole_coupling_size_MHz": 79.1, "highest_NQR_line_MHz": 44.7}, "Ba2": {"Vzz_1e21_V_per_m2": -10.2, "asymmetry": 0.39, "isotope": "137Ba", "quadrupole_coupling_size_MHz": 58.3, "highest_NQR_line_MHz": 29.9}, "Ba3": {"Vzz_1e21_V_per_m2": 8.45, "asymmetry": 0.63, "isotope": "137Ba", "quadrupole_coupling_size_MHz": 48.2, "highest_NQR_line_MHz": 25.7}, "In": {"Vzz_1e21_V_per_m2": 8.43, "asymmetry": 0.66, "Vzz_axis": "at 83° to its shortest bond (to In)", "isotope": "115In", "quadrupole_coupling_size_MHz": 157, "highest_NQR_line_MHz": 25.3}, "N": {"Vzz_1e21_V_per_m2": 0.58, "asymmetry": 0.46, "isotope": "14N", "quadrupole_coupling_size_MHz": 0.288, "highest_NQR_line_MHz": 0.249}}}, "structure": {"cell": {"a": 7.181, "b": 7.63, "c": 7.907, "alpha": 113.77, "beta": 95.54, "gamma": 102.52}, "sites": [["Ba", "2i", 0.0826, 0.2196, 0.4675], ["Ba", "2i", 0.3183, 0.1637, 0.95], ["Ba", "2i", 0.3841, 0.7405, 0.3995], ["In", "2i", 0.111, 0.6368, 0.9374], ["N", "2i", 0.2676, 0.0338, 0.6011]], "relaxed_in": "r²SCAN+rVV10", "starting_structure": "a calculated one from the Alexandria database"}, "ground_state": {"method": "r²SCAN+rVV10", "program": "dft", "energy_above_hull_meV_per_atom": 68, "magnetic_order": "ferromagnetic", "kind_of_order_is_decided_in_this_method": false}, "notes_on_the_results": {"notes": ["By Löwdin's projections, In's p orbital along the axis of Vzz holds 0.72 electrons, and the two across it 0.79 each on average. These counts move charge from anions to cations, so they compare only between sites with like neighbours, and to about 0.03 electron. In our tests an imbalance of under 0.2 electron followed the gradient poorly.", "At Ba1, Ba2, Ba3 and N, a coarser mesh of k-points may change the gradient by up to a quarter, or by 0.04 × 10²¹ V/m² where it is small.", "Where the asymmetry is near 1, Vzz's sign and axis say little.", "The remaining notes are on the crystal's structure and ground state.", "The crystal lies 68 meV per atom above another structure of this formula, one from our own calculations in space group C2/m.", "The magnetic order is undecided, since the lowest states are too close to rank with confidence. DFT often gives a metal weak moments that the real one lacks, so this one's may not be real."]}, "run_times": {"this_property": ["r²SCAN+rVV10 single point with electric field gradients, with its SCF unconverged, 4 runs (10 atoms, spin-polarised): from 15 min (560 k-points) to 63 min (1,188 k-points) on 16 vCPUs, summing to 1.9 h.", "r²SCAN+rVV10 single point with electric field gradients, 2 runs (10 atoms, spin-polarised): 14 min (560 k-points) and 23 min (1,188 k-points) on 32 vCPUs (Intel Xeon).", "r²SCAN+rVV10 single point (10 atoms, 294 k-points, spin-polarised): 9.9 min on 16 vCPUs (AMD EPYC).", "Together these used 53 vCPU-hours."]}}